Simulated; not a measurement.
{"formula": "In3Se", "space_group": "Cmmm", "property": "Bader charges", "method": {"name": "r²SCAN+rVV10, with Bader's analysis of the density", "program": "our DFT code", "known_error": "In our tests on over 100 crystals, our DFT code's and VASP's mean charges of an element differed by 0.01 e in the median, and by about 0.3 e at most, in perchlorates, where our DFT code's match a calculation with all the electrons."}, "notes": ["A Bader charge is not an oxidation state: in a salt it's usually smaller, and in an alloy it also counts how the atoms share the space.", "Our own script averages the atoms' charges, and gives any maximum of the density on a bond between two like atoms of a non-metal or metalloid to those atoms.", "Electrons between the atoms, as in an electride, count as an atom's unless the density has a maximum there."], "structure": {"cell": {"a": 6.042, "b": 9.061, "c": 3.875}, "sites": [["In", "2a", 0, 0, 0], ["In", "4j", 0, 0.2689, 0.5], ["Se", "2b", 0.5, 0, 0]], "relaxed_in": "r²SCAN+rVV10", "starting_structure": "a calculated one from the Alexandria database"}, "values": {"mean_charges_e": {"In": 0.31, "Se": -0.94}, "mean_basin_volumes_Å3": {"In": 25.8, "Se": 28.7}}, "ground_state": {"method": "r²SCAN+rVV10", "program": "our DFT code", "energy_above_hull_meV_per_atom": 76, "magnetic_order": "none"}, "run_times": {"this_property": ["Our DFT code, r²SCAN+rVV10 single point with Bader charges (4 atoms, 2,016 k-points): 11 s on 16 vCPUs (AMD EPYC)."]}}